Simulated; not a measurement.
{"formula": "Ag2PdF8", "space_group": "C2/m", "property": "orbital make-up of the electronic states", "method": {"name": "r²SCAN, with Löwdin's projections of the states", "program": "our DFT code", "known_error": "In our tests on 61 crystals, our DFT code and VASP agreed within 0.05 eV on a centre and 1 point on a share nine times in ten, but another choice of orbitals often changes a share by 10 to 60% of itself, and typically moves a centre by 0.1 eV, or by 0.3 for an early metal's d and 0.7 for a metal's p."}, "notes": ["Our DFT code projects the states on free atoms' orbitals, made orthogonal by Löwdin's method, and our own script averages over energy, so counts and shares are approximate.", "A shell's centre is the mean energy of the middle 80% of its filled states, over all its element's atoms, and its marks are the means around their 10% and 90% points. Its count includes its share of the bonds, so a formally empty shell has one too.", "What a shell has below the lowest energy that is counted, as in the 2s bands of N, O and F, is left out, so its count can be short.", "Energies are from the valence-band top, and states are counted down to −12 eV. A shell may have gaps between its marks, so its centre is a mean and needn't be a level. Weight in a distant band can pull a mark far out, and the centre too.", "The shares of the highest filled and the lowest empty state are means over any states that are degenerate with them. Those within 0.3 eV can differ, since a flatter band nearby can outweigh that state.", "The rest of the states lies in shells that aren't named, such as most elements' outer s, or in no orbital, as between the atoms. Most metals' empty p shells aren't projected on, so their neighbours' counts and shares take in part of that weight.", "The remaining notes are on the crystal's structure and ground state.", "r²SCAN can choose the wrong magnetic order, or give one to a crystal that really has none."], "caution": "The crystal's structure or ground state is in some doubt; see the notes after the results.", "structure": {"cell": {"a": 9.01, "b": 7.105, "c": 4.659, "beta": 96.83}, "sites": [["Ag", "4i", 0.3582, 0, 0.7309], ["Pd", "2a", 0, 0, 0], ["F", "4i", 0.1259, 0, 0.6941], ["F", "4i", 0.4159, 0, 0.2476], ["F", "8j", 0.1302, 0.1877, 0.1932]], "relaxed_in": "r²SCAN", "starting_structure": "a calculated one from the Alexandria database"}, "values": {"filled_shells": {"Ag 4d": {"electrons_per_atom": 9.3, "centre_eV": -2.35, "lower_mark_eV": -4.8, "upper_mark_eV": -0.6}, "Pd 4d": {"electrons_per_atom": 7.6, "centre_eV": -3.75, "lower_mark_eV": -6.5, "upper_mark_eV": -0.7}, "F 2p": {"electrons_per_atom": 5.6, "centre_eV": -3.25, "lower_mark_eV": -5.7, "upper_mark_eV": -1.0}}, "shares_within_0.3_eV_of_the_valence_band_top_percent": {"Ag 4d": 46, "F 2p": 45, "Pd 4d": 7, "the rest": 2}, "shares_within_0.3_eV_of_the_conduction_band_bottom_percent": {"Ag 4d": 51, "F 2p": 38, "Pd 4d": 7, "the rest": 4}, "shares_of_the_highest_filled_state_percent": {"Ag 4d": 58, "F 2p": 41, "the rest": 1}, "shares_of_the_lowest_empty_state_percent": {"Ag 4d": 41, "F 2p": 38, "Pd 4d": 15, "the rest": 5}}, "ground_state": {"method": "r²SCAN", "program": "our DFT code", "energy_above_hull_meV_per_atom": 37, "magnetic_order": "antiferromagnetic"}, "notes_on_the_results": {"notes": ["The remaining notes are on the crystal's structure and ground state.", "Without a U, the gap in r²SCAN of a compound with moments on an open d shell can be several times too narrow."]}, "run_times": {"this_property": ["Our DFT code, r²SCAN single point with density of states (22 atoms, 126 k-points, 600-point k-mesh for the density of states, spin-polarised): 86 s on 16 vCPUs (AMD EPYC)."]}}